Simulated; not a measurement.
{"formula": "BaCu2Si2", "space_group": "Cmcm", "property": "electric field gradients and quadrupole couplings", "method": {"name": "r²SCAN", "program": "dft", "known_error": "In our tests on 74 crystals, 83 quadrupole couplings of various elements lay typically 10% from the measured ones, and within 25% four times in five, though small ones can be far off."}, "notes": ["The gradients are for atoms at rest. Vzz is the tensor's principal value of largest size. A coupling is the size of eQVzz/h, for the isotope's tabulated quadrupole moment Q (Stone, IAEA, INDC(NDS)-0833, 2021)."], "caution": "Some of these results are doubtful; see the notes after them.", "values": {"sites": {"Ba": {"Vzz_1e21_V_per_m2": 6.66, "asymmetry": 0.7, "isotope": "137Ba", "quadrupole_coupling_size_MHz": 38.0, "highest_NQR_line_MHz": 20.5}, "Cu": {"Vzz_1e21_V_per_m2": -2.92, "asymmetry": 0.31, "Vzz_axis": "along a (towards a neighbouring Cu)", "isotope": "63Cu", "quadrupole_coupling_size_MHz": 15.6, "highest_NQR_line_MHz": 7.9}, "Si": {"Vzz_1e21_V_per_m2": -2.12, "asymmetry": 0.82}}}, "structure": {"cell": {"a": 6.506, "b": 5.376, "c": 11.873}, "sites": [["Ba", "4c", 0, 0.1949, 0.25], ["Cu", "8e", 0.1967, 0, 0], ["Si", "8f", 0, 0.3294, 0.5757]], "relaxed_in": "r²SCAN", "starting_structure": "a calculated one from the Alexandria database"}, "ground_state": {"method": "r²SCAN", "program": "dft", "energy_above_hull_meV_per_atom": 63, "magnetic_order": "none"}, "notes_on_the_results": {"notes": ["By Löwdin's projections, Cu's d orbitals hold 9.68 electrons, and dxy + dx²−y² − (dxz + dyz)/2 − dz² is +0.06, with z along the axis of Vzz. These counts move charge from anions to cations, so they compare only between sites with like neighbours, and to about 0.03 electron. A positive imbalance makes Vzz more positive, but uneven p orbitals, which aren't counted, often outweigh it.", "At Ba and Si, a coarser mesh of k-points may change the gradient by up to a quarter, or by 0.04 × 10²¹ V/m² where it is small.", "Where the asymmetry is near 1, Vzz's sign and axis say little."]}, "run_times": {"this_property": ["r²SCAN single point with electric field gradients, 2 runs (10 atoms): 12 s (1,000 k-points) and 21 s (2,000 k-points) on 16 vCPUs.", "r²SCAN single point (10 atoms, 432 k-points): 24 s on 4 vCPUs (AMD EPYC).", "Together these used 10 vCPU-minutes."]}}